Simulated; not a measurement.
{"formula": "MnAlGe", "space_group": "P4/nmm", "property": "a calculation that gave no result", "of": {"calculation": "a search for hops in a learned potential", "settings": {"ion": "Al", "by": "vacancy"}}, "method": {"name": "a search for hops in a learned potential, for the crystal as relaxed in r²SCAN", "program": "UPET 0.3.1, and the DFT code"}, "notes": ["The remaining notes are on the crystal's structure and ground state.", "r²SCAN can give a metal moments that are too large, or that the real one lacks, and can choose the wrong order."], "structure": {"origin_choice": 2, "cell": {"a": 3.859, "c": 5.981}, "sites": [["Mn", "2a", 0.75, 0.25, 0], ["Al", "2c", 0.25, 0.25, 0.2997], ["Ge", "2c", 0.25, 0.25, 0.7182]], "relaxed_in": "r²SCAN", "starting_structure": "a measured one from the Crystallography Open Database"}, "ground_state": {"method": "r²SCAN", "program": "dft", "energy_above_hull_meV_per_atom": 20, "magnetic_order": "ferromagnetic"}, "notes_on_the_results": {"notes": ["No barrier is given for Al by vacancies, since the lowest path that was found between Al's own sites needs a hop of 3.63 Å, while Ge's lie 2.50 Å from them, so that a cycle of jumps through those, which isn't tried, may be lower. So DFT had no sound path to calculate. The search ran in the learned potential PET-OMat, in a supercell of 48 atoms that repeats every 9.8 Å, with the crystal's lattice held. The vacancy and its saddles were then relaxed again in a cell of 288 atoms (16.2 Å), whose energies are given. Energies are counted from the vacancy's lowest form. The hops are one of 3.63 Å, with its saddle at 1.96 eV; one of 3.86 Å along a, at 2.10 eV; one of 5.98 Å along c, at 4.36 eV; one of 4.51 Å, at 4.96 eV; one of 5.46 Å along ⟨110⟩, at 5.15 eV. As the potential relaxes them, without DFT, the hops that it followed to a saddle cross the crystal in the ab plane at 1.96 eV, which fails a check and may be far off. That figure doesn't count as a value. Every barrier, place, length and energy here, but the perfect crystal's, comes from structures that the learned potential relaxed and DFT didn't. Within one search, any second potential only recalculates the energies, with no atom moved, and its figures aren't given here."]}, "run_times": {"this_calculation": ["The learned potential PET-OMat, relaxations and nudged elastic bands for a vacancy's hops, then single points of the smaller cell in MACE-MPA-0 (47 atoms, at least 5 paths, minima and saddles relaxed again with 287 atoms): 9.1 min on 16 vCPUs (AMD EPYC)."]}}